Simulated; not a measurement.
{"material": "amorphous Ge₄₈Te₃₇S₁₅", "nominal_atomic_percent": {"Ge": 48.0, "S": 15.0, "Te": 37.0}, "how_its_cells_were_made": "A learned potential (a NEP) cooled 6 melts of about 100 atoms (starting temperature 1200 K) at 0.7 K/ps, under 0.3 GPa, and another, PET-MAD, annealed them. VASP, in r²SCAN+rVV10 without spin, then relaxed each glass's atoms and volume at 0 K. The melts were cooled under a load, which was chosen to bring six trial glasses near their measured densities. So fast a quench leaves more disorder than a real glass has, and the composition may really crystallise or unmix.", "cells": 6, "density": {"method": "The volume that VASP's r²SCAN+rVV10 gave after the learned potential's quench.", "known_error": "It was about 4% under the measured density in 32 chalcogenide glasses and films.", "g_per_cm3": 5.09}, "thermal_conductivity": {"method": "Calculated by the harmonic theory of Allen and Feldman, in r²SCAN+rVV10 without spin, by our plane-wave PAW DFT code. That relaxed each cell's atoms again at its volume, to 0.003 eV/Å, and found its force constants by perturbation theory, at 300 eV and Γ. They were interpolated to 4×4×4 wavevectors, with the long-ranged forces of the Born charges. Those forces are left out in cells 1, 3 and 6, where the filled and empty levels at that k-point, which may be a defect's, lie within 0.5 eV, and the levels there are smeared by 0.05 eV. A mode's diffusivity sums its couplings to the others by the heat flux, and we gave that sum's delta function a Gaussian's standard deviation of 0.38 to 0.4 meV, which is four spacings of the lower half of the modes. The modes have Bose–Einstein statistics, and the structure is frozen at every temperature. Anharmonicity, the long free paths of sound waves, any electrons' heat and a film's interfaces are left out.", "known_error": "It usually reads low, and it failed its check on changes. For about 35 chalcogenide glasses and films at room temperature, it gave a median of about 0.75 of the measured value, and 0.6 to 1.15 for eight in ten. Most bulk selenides read about 0.7, as did Ge₂Sb₂Te₅, the best-measured film, while one laboratory's films and two Te-rich glasses mostly read high. It followed the changes among bulk Ge–Ga–Se glasses, but among like tellurides it did worse than assuming none. Other temperatures are unchecked, and many such glasses soften or crystallise below 600 K.", "numerical_tests": "In tests on about ten chalcogenide cells, another k-point moved the value at 300 K by up to 4%, and the recommended 500 eV by about 1% at most. Leaving out the Born charges' forces lowered it by 2 to 6%. VASP's force constants, with our own sum, gave 7% more in one cell. Twice the atoms moved GeSe₂'s by −1 ± 3%.", "at_300_k_w_per_m_k": 0.179, "its_standard_error_over_the_cells": 0.001, "by_cell_at_300_k_w_per_m_k": {"1": 0.176, "2": 0.178, "3": 0.178, "4": 0.182, "5": 0.175, "6": 0.184}, "thermal_diffusivity_at_300_k_mm2_per_s": 0.128, "by_temperature_w_per_m_k": {"100 K": 0.163, "150 K": 0.172, "200 K": 0.176, "250 K": 0.178, "300 K": 0.179, "400 K": 0.18, "500 K": 0.181, "600 K": 0.181}}, "minimum_thermal_conductivity": {"method": "Cahill and Pohl's formula, for comparison, with the speeds of sound from Voigt's averages of VASP's r²SCAN+rVV10 elastic constants. For those a learned potential proposed how the ions follow a strain.", "known_error": "It reads high. For about 35 chalcogenides, the value at 300 K was a median 1.3 times the measured one, and 1.1 to 2.1 for eight in ten. Such cells' Young's moduli average about 14% under the measured ones, so the speeds are probably a little low.", "longitudinal_and_transverse_speeds_km_per_s": [2.77, 1.53], "at_300_k_w_per_m_k": 0.34, "at_high_temperature_w_per_m_k": 0.35}, "thermodynamics": {"method": "Our harmonic sums over the same r²SCAN+rVV10 modes of our DFT code, at constant volume.", "known_error": "They weren't checked against measurements. They leave out anharmonicity, expansion, the glass transition and the configurational entropy.", "heat_capacity_j_per_g_k": {"100 K": 0.209, "150 K": 0.244, "200 K": 0.26, "250 K": 0.269, "300 K": 0.274, "400 K": 0.28, "500 K": 0.282, "600 K": 0.284}, "vibrational_entropy_at_300_k_j_per_k_and_mole_of_atoms": 42.1, "zero_point_energy_mev_per_atom": 24.9}, "vibrations": {"method": "Our sums over the same harmonic r²SCAN+rVV10 modes and Allen–Feldman diffusivities of our DFT code, with the cells pooled. A participation ratio is 1 where all atoms share a mode's energy equally.", "known_error": "They weren't checked against measurements. In four cells of various glasses, VASP's wavenumbers agreed within about 5 cm⁻¹ (root mean square). So small a cell describes the lowest band poorly, and overstates a localised mode's participation ratio.", "columns": ["per cent of the modes", "their mean diffusivity in mm²/s", "per cent of the conductivity at 300 K", "their mean participation ratio at Γ", "per cent of the infrared intensity at Γ, by the Born charges of cells 2, 4 and 5"], "by_wavenumber_per_cm": {"0 to 50": [14.8, 0.338, 40.8, 0.42, 3.9], "50 to 100": [29.4, 0.17, 40.3, 0.43, 11.3], "100 to 150": [18.2, 0.075, 10.8, 0.27, 22.6], "150 to 200": [16.7, 0.045, 5.8, 0.19, 16.4], "200 to 250": [9.7, 0.02, 1.4, 0.08, 11.7], "250 to 300": [5.5, 0.015, 0.6, 0.05, 15.5], "300 to 350": [3.4, 0.006, 0.1, 0.03, 11.0], "350 to 400": [2.1, 0.005, 0.1, 0.03, 7.7], "400 to 450": [0.1, 0.0, 0.0, 0.02, 0.0]}}, "dielectric_response": {"method": "Perturbation theory in r²SCAN+rVV10 by our DFT code, on one shifted k-point, with the ions' part from the harmonic modes at Γ. One soft mode can dominate that part in a cell, so these are medians over cells 2, 4 and 5.", "known_error": "These weren't checked against measurements, and defect levels in a quenched cell's gap can inflate them. In 99 chalcogenide cells the electronic constant was a median 6% above that of a method in VASP, and the static one 9%. In cells 2, 4 and 5, the program warned that the k-points may be too few for this response.", "electronic_dielectric_constant": 18.7, "static_dielectric_constant": 38.4, "mean_born_charges_e": {"Ge": 2.31, "S": -2.51, "Te": -1.98}}, "run_times": ["r²SCAN+rVV10 relaxation, perturbation theory and Allen–Feldman sums in our DFT code, 3 runs (100 atoms): 769 to 873 s each on 16 vCPUs (AMD EPYC).", "r²SCAN+rVV10 relaxation, perturbation theory with a field and Allen–Feldman sums in our DFT code, 3 runs (100 atoms): 880 to 904 s each on 16 vCPUs (AMD EPYC)."]}